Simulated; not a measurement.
{"formula": "YNbO2(TeO3)2", "space_group": "Cmce", "property": "refractive index and optical absorption", "method": {"name": "r²SCAN by independent particles, moved to HSE06's gap, without excitons, local fields, phonons or spin–orbit coupling", "program": "dft", "known_error": "In our tests on 54 crystals with direct gaps over 1.2 eV, it missed the refractive index measured below the gap by 3% on average, while Abbe numbers were about a quarter too high, and absorption near the edge was often only half the measured."}, "notes": ["If p, d or f levels of Te form a band edge, spin–orbit coupling mixes them, which can brighten a weak or forbidden transition, though not one that parity forbids, and can shrink the spread between polarisations.", "The onsets share the error of HSE06's gap. In our tests on 35 oxides of early transition metals to which it gave over 4 eV, HSE06's gap was always wider than the measured one, mostly an edge of absorption, by 1.0 eV on average.", "The remaining notes are on the crystal's structure and ground state.", "The gap in r²SCAN is typically 20 to 30% too narrow, by our tests."], "structure": {"cell": {"a": 7.616, "b": 8.015, "c": 21.968}, "sites": [["Y", "8d", 0.2476, 0, 0], ["Nb", "8e", 0.25, 0.0043, 0.25], ["Te", "8f", 0, 0.1781, 0.1307], ["Te", "8f", 0, 0.1922, 0.3936], ["O", "8e", 0.25, 0.2793, 0.25], ["O", "8f", 0, 0.0153, 0.5645], ["O", "8f", 0, 0.0289, 0.2703], ["O", "8f", 0, 0.0707, 0.0555], ["O", "16g", 0.1858, 0.0403, 0.1605], ["O", "16g", 0.1902, 0.2424, 0.9432]], "relaxed_in": "r²SCAN", "starting_structure": "a calculated one from the Materials Project"}, "values": {"refractive_index_at_long_wavelengths": 2.1, "electronic_permittivity": 4.41, "refractive_index_at_589_nm": 2.16, "refractive_index_at_589_nm_by_polarisation": {"along a": 2.26, "along b": 2.12, "along c": 2.09}, "birefringence_at_long_wavelengths": 0.153, "birefringence_at_589_nm": 0.174, "abbe_number": 27, "onset_of_direct_absorption_at_1_per_μm_eV": 4.47, "onset_above_band_gap_eV": 0.46, "onset_of_direct_absorption_at_10_per_μm_eV": 4.91, "direct_absorption_at_589_nm_per_μm": 0, "efficiency_of_an_ideal_solar_cell_0.5_μm_thick_by_direct_absorption_percent": 0.0}, "ground_state": {"method": "r²SCAN", "program": "dft", "energy_above_hull_meV_per_atom": 0, "magnetic_order": "none"}, "notes_on_the_results": {"notes": ["Every transition is moved up by 1.04 eV, which makes the least direct gap 4.08 eV, as in HSE06. The band gap in HSE06 is 4.01 eV, and without phonons nothing is absorbed between the two.", "The transition across r²SCAN's least direct gap, at Γ, is forbidden or nearly so: its Kane energy 2|p|²/m is under 0.01 eV. The first transition at that point whose mean Kane energy is 1 eV or more lies 0.89 eV higher.", "Direct absorption that is under 1 per μm, but can still matter in a thick piece, begins at the least direct gap of 4.08 eV.", "Some polarisation reaches 1 per μm at 4.44 eV, and at 4.67 eV all of them do, a spread of 0.23 eV. By axis, it is first reached at 4.44 eV along a, 4.60 eV along b and 4.67 eV along c.", "Up to 11 eV, the mean ε₂, smoothed, has peaks of 6.7 at 6.6 eV and 4.6 at 9.1 eV."]}, "run_times": {"this_property": ["HSE06 single point with band energies (48 atoms, 16 k-points, bands at 2 k-points): 72 s on 32 vCPUs (AMD EPYC).", "r²SCAN single point with independent-particle optics, 2 runs (48 atoms, 24 k-points): 28 s (1 k-point for the optics, 115 empty bands) and 14 min (183 empty bands) on 16 vCPUs (AMD EPYC).", "Together these used 4.5 vCPU-hours."]}}